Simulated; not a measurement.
{"formula": "HgIn4Te2Se", "space_group": "P2/m", "property": "relaxed structure and formation energy", "method": {"name": "r²SCAN+rVV10", "program": "dft", "known_error": "On compounds with a large volume per atom in our tests, it missed measured formation enthalpies by 0.06 eV per atom and volumes by 1.7% on average. Its competing phases and elements may have used one too. Put on one zero, their energies agreed within 0.13 meV per atom in nine of ten, but about one magnetic run in fifty ended in another state."}, "notes": ["A learned potential took the relaxation's first steps, and DFT finished it. No distortion of lower symmetry was looked for, except any that an order of spins or orbitals brings, so the crystal may be unstable against one.", "The values with spin–orbit coupling rest on a further run, with no atom moved. All the others leave it out.", "The hull is built from a list of measured and predicted phases of these elements, in the same method. Most of those were relaxed by a learned potential and then loosely by DFT, which in a few left the potential's cell as it was.", "The states at the Fermi level are averaged over about 0.1 eV.", "A label such as In1 counts that element's sites, in the structure's order.", "Our list of phases has no other structure of this formula, so none was compared."], "values": {"formation_energy_eV_per_atom": -0.342, "energy_above_hull_meV_per_atom": 48, "cohesive_energy_eV_per_atom": 2.72, "band_gap_eV": 0.0, "states_at_fermi_level_per_eV_per_atom": 0.37, "unenhanced_sommerfeld_coefficient_mJ_per_K2_per_mol_of_atoms": 0.88, "density_g_per_cm3": 7.46, "volume_Å3_per_atom": 27.65, "magnetic_order": "none", "formation_energy_with_spin_orbit_eV_per_atom": -0.347, "band_gap_with_spin_orbit_eV": 0.0, "states_at_fermi_level_with_spin_orbit_per_eV_per_atom": 0.38, "dimensions_of_bonding": 3, "is_polar": false, "nearest_neighbours_Å": {"In–Se": 2.9, "Hg–In": 2.93, "In–Te": 3.1}, "neighbours": {"Hg": "6 In (2 at 2.93 and 4 at 2.96 Å) [octahedron, angles 84 to 96°]", "In1": "1 Hg at 2.93 Å, 2 Se at 2.96 Å and 3 Te at 3.11 Å", "In2": "1 Se at 2.90 Å, 2 Hg at 2.96 Å and 3 Te (2 at 3.10 and 1 at 3.13 Å) [InSeTe₃, with angles of 88, 89 and 176°]", "Te1": "6 In (4 at 3.11 and 2 at 3.13 Å)", "Te2": "6 In (4 at 3.10 and 2 at 3.11 Å)", "Se": "6 In (2 at 2.90 and 4 at 2.96 Å)"}, "shortest_distances_of_other_pairs_Å": {"In–In": 3.94}, "lowest_mixture_of_other_formulas": [{"formula": "InTe", "space_group": "R3m", "share_of_atoms": 0.5, "formation_energy_eV_per_atom": -0.439, "structure_is_by_analogy": true}, {"formula": "HgIn", "space_group": "R-3m", "share_of_atoms": 0.25, "formation_energy_eV_per_atom": -0.027, "structure_is_from": "the Materials Project"}, {"formula": "InSe", "space_group": "R3m", "share_of_atoms": 0.25, "formation_energy_eV_per_atom": -0.654, "structure_is_from": "the Materials Project"}], "energy_above_that_mixture_meV_per_atom": 48}, "structure": {"cell": {"a": 7.195, "b": 4.292, "c": 7.59, "beta": 109.32}, "sites": [["Hg", "1a", 0, 0, 0], ["In", "2m", 0.2293, 0, 0.745], ["In", "2n", 0.2278, 0.5, 0.2477], ["Te", "1e", 0.5, 0.5, 0], ["Te", "1g", 0.5, 0, 0.5], ["Se", "1f", 0, 0.5, 0.5]], "relaxed_in": "r²SCAN+rVV10", "before_relaxation": {"source": "a calculated one from the Alexandria database", "space_group": "P2/m", "cell": {"a": 7.304, "b": 4.396, "c": 7.741, "beta": 109.45}, "sites": [["Hg", "1a", 0, 0, 0], ["In", "2m", 0.2331, 0, 0.7416], ["In", "2n", 0.2328, 0.5, 0.2523], ["Te", "1e", 0.5, 0.5, 0], ["Te", "1g", 0.5, 0, 0.5], ["Se", "1f", 0, 0.5, 0.5]]}}, "notes_on_the_results": {"notes": ["Through its 3 Te and 2 Se, In1 shares edges with 8 In, and corners with 9 In (In–Se/Te–In 85 to 180°). Through its 3 Te and 1 Se, In2 shares edges with 5 In, and corners with 10 In (In–Se/Te–In 85 to 180°). That count leaves out Hg.", "The formation energy is relative to solid Hg, fcc In, trigonal Te and trigonal Se.", "No moments survive from a start with parallel spins."]}, "run_times": {"relaxation_and_ground_state": ["The learned potential PET-MAD, first guess at the structure, which DFT may not use (8 atoms): 12 s on 4 vCPUs (Intel Xeon).", "r²SCAN+rVV10 single point, 4 runs (8 atoms): from 8 s (48 k-points, spin-polarised) to 41 s (384 k-points) on 4 vCPUs, summing to 75 s.", "r²SCAN+rVV10 relaxation, 2 runs (8 atoms): 36 s (168 k-points, 6 steps) and 36 s (384 k-points, 4 steps) on 4 vCPUs (AMD EPYC).", "r²SCAN+rVV10 single point with band energies (8 atoms, 224 k-points, bands at 311 k-points): 3 s on one H100 GPU.", "r²SCAN+rVV10 single point with density of states (8 atoms, 96 k-points, 768-point k-mesh for the density of states): 34 s on 4 vCPUs (Intel Xeon 6975P-C).", "r²SCAN+rVV10+SOC single point with density of states (8 atoms, 96 k-points, 768-point k-mesh for the density of states): 4 s on one H100 GPU.", "Together these used 13 vCPU-minutes and 7 s of an H100."]}}